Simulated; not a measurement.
{"material": "amorphous Sm₀.₉Sr₀.₁O₀.₈₈N₀.₃₈ on GaN", "family": "amorphous insulators on GaN and silicon carbide", "design": {"channel": "GaN", "host": "Sm", "guest": "Sr", "share": 0.1, "nitrogen": 0.3}, "what": "one periodic stack of partly crystallised Sm₀.₉Sr₀.₁O₀.₈₈N₀.₃₈ and GaN(0001), with two interfaces", "formula": "Ga120Sm42Sr5H18N140O47", "method": "Quenched from the melt with the learned potential PET-MAD, and partly relaxed in r²SCAN (our DFT code) with the channel's inner planes held. The barriers use this stack's line-up, HSE06 edges for the channel, and dielectric-dependent PBE0 edges for the vibrating glass. The channel is two mirrored halves, whose backs are capped with hydrogen and face each other across a gap.", "check_against_measurements": {"summary": "Barriers for holes were compared with 18 photoemission values from three groups, mostly of simple oxides on GaN. A change of insulator within one group's values was 0.63 eV off, against 1.03 eV for predicting no change, but among the metal oxides alone it was hardly better than predicting no change. Barriers for electrons failed the same check (1.6 eV off, no better than no change), and oxynitrides, the interface's own dipole and the other properties are unchecked.", "properties": {"barrier for holes": {"bar": "missed, with an error in a change of 0.63 eV, where 0.5 was allowed and predicting no change gives 1.03", "least_change_taken_as_resolved": "0.65 eV"}}, "failed": {"barrier for electrons": "an error in a change of 1.63 eV, against a bar of 0.50 and 1.60 for predicting no change"}}, "known_limit": "Against 12 measured cases on GaN and SiC, ten of this method's conduction edges were within about 0.8 eV, as often high as low. MgO's was about 3 eV too low, and that of an oxide of Al and Ti 1.5 eV too high. So a change in the barrier for electrons between insulators was no better than predicting none. Where our DFT code holds a lanthanide's 4f shell in the core, it uses pslibrary's PAW files with an added f projector. That projector was set by agreement with VASP, so a repeat in VASP isn't wholly independent.", "caveats": ["The learned potential treated Sm as Y. DFT has Sm with its 4f shell in the core, so the edges leave out any 4f levels.", "By our own rule, a cell is partly crystallised if its cations' strongest Bragg peak is over half a perfect crystal's. Glassy ones have 0.15 to 0.4 of it, and some lie between.", "The hybrid's gaps of these glasses can miss those of real films by about 2 eV either way. Silica's is 9.9 eV against a measured 8.9 (Afanas'ev and Stesmans, 2000), and MgO's barriers on GaN are 2.3 eV for holes and 0.1 for electrons, against a measured 1.2 and 2.8 (Supardan and colleagues, 2019)."], "caution": "Some of these results are doubtful; see the notes after them.", "quench_ps": 13.8, "partly_crystallised": true, "strongest_bragg_peak_of_the_cations": 0.662, "barriers_ev": {"electrons": 0.861, "holes": -0.877}, "r2scan_gap_at_one_k_point_ev": 0.979, "largest_force_left_ev_angstrom": 0.148, "structure_from_learned_potential": {"lattice_angstrom": [[9.567, 5.524, 0.0], [-9.567, 5.524, 0.0], [0.0, 0.0, 48.23]], "sites_fractional": [["Ga", 0.9918, 0.4877, 0.5824], ["Ga", 0.1466, 0.8231, 0.584], ["Ga", 0.994, 0.0131, 0.5814], ["Ga", 0.1873, 0.3476, 0.5839], ["Ga", 0.3226, 0.6857, 0.5837], ["Ga", 0.3192, 0.1501, 0.5835], ["Ga", 0.496, 0.5027, 0.5762], ["Ga", 0.6503, 0.8152, 0.5817], ["Ga", 0.5094, 0.0105, 0.5822], ["Ga", 0.6587, 0.3455, 0.5819], ["Ga", 0.8607, 0.6828, 0.5819], ["Ga", 0.8306, 0.169, 0.5799], ["N", 0.1501, 0.6616, 0.5681], ["N", 0.3285, 0.9898, 0.5703], ["N", 0.1682, 0.1731, 0.5689], ["N", 0.3382, 0.5202, 0.5681], ["N", 0.4976, 0.8381, 0.5687], ["N", 0.4844, 0.3273, 0.569], ["N", 0.6751, 0.662, 0.5689], ["N", 0.8176, 0.9923, 0.5689], ["N", 0.6676, 0.1809, 0.5679], ["N", 0.8328, 0.5026, 0.5689], ["N", 0.005, 0.8536, 0.566], ["N", 0.0085, 0.3313, 0.5689], ["Ga", 0.1645, 0.6663, 0.5281], ["Ga", 0.332, 0.9978, 0.5289], ["Ga", 0.1671, 0.1675, 0.5284], ["Ga", 0.3317, 0.5022, 0.5275], ["Ga", 0.4993, 0.8337, 0.5281], ["Ga", 0.4979, 0.3308, 0.5275], ["Ga", 0.6698, 0.6676, 0.5275], ["Ga", 0.8316, 0.9986, 0.5281], ["Ga", 0.6665, 0.1682, 0.5277], ["Ga", 0.8338, 0.5002, 0.5282], ["Ga", 0.0015, 0.8361, 0.5269], ["Ga", 0.002, 0.3337, 0.5283], ["N", 0.0, 0.5, 0.5146], ["N", 0.1667, 0.8333, 0.5146], ["N", 0.0, 0.0, 0.5146], ["N", 0.1667, 0.3333, 0.5146], ["N", 0.3333, 0.6667, 0.5146], ["N", 0.3333, 0.1667, 0.5146], ["N", 0.5, 0.5, 0.5146], ["N", 0.6667, 0.8333, 0.5146], ["N", 0.5, 0.0, 0.5146], ["N", 0.6667, 0.3333, 0.5146], ["N", 0.8333, 0.6667, 0.5146], ["N", 0.8333, 0.1667, 0.5146], ["Ga", 0.0, 0.5, 0.474], ["Ga", 0.1667, 0.8333, 0.474], ["Ga", 0.0, 0.0, 0.474], ["Ga", 0.1667, 0.3333, 0.474], ["Ga", 0.3333, 0.6667, 0.474], ["Ga", 0.3333, 0.1667, 0.474], ["Ga", 0.5, 0.5, 0.474], ["Ga", 0.6667, 0.8333, 0.474], ["Ga", 0.5, 0.0, 0.474], ["Ga", 0.6667, 0.3333, 0.474], ["Ga", 0.8333, 0.6667, 0.474], ["Ga", 0.8333, 0.1667, 0.474], ["N", 0.1667, 0.6667, 0.4608], ["N", 0.3333, 1.0, 0.4608], ["N", 0.1667, 0.1667, 0.4608], ["N", 0.3333, 0.5, 0.4608], ["N", 0.5, 0.8333, 0.4608], ["N", 0.5, 0.3333, 0.4608], ["N", 0.6667, 0.6667, 0.4608], ["N", 0.8333, 1.0, 0.4608], ["N", 0.6667, 0.1667, 0.4608], ["N", 0.8333, 0.5, 0.4608], ["N", 0.0, 0.8333, 0.4608], ["N", 1.0, 0.3333, 0.4608], ["Ga", 0.1667, 0.6667, 0.4202], ["Ga", 0.3333, 1.0, 0.4202], ["Ga", 0.1667, 0.1667, 0.4202], ["Ga", 0.3333, 0.5, 0.4202], ["Ga", 0.5, 0.8333, 0.4202], ["Ga", 0.5, 0.3333, 0.4202], ["Ga", 0.6667, 0.6667, 0.4202], ["Ga", 0.8333, 1.0, 0.4202], ["Ga", 0.6667, 0.1667, 0.4202], ["Ga", 0.8333, 0.5, 0.4202], ["Ga", 0.0, 0.8333, 0.4202], ["Ga", 1.0, 0.3333, 0.4202], ["N", 0.0, 0.5, 0.4069], ["N", 0.1667, 0.8333, 0.4069], ["N", 0.0, 0.0, 0.4069], ["N", 0.1667, 0.3333, 0.4069], ["N", 0.3333, 0.6667, 0.4069], ["N", 0.3333, 0.1667, 0.4069], ["N", 0.5, 0.5, 0.4069], ["N", 0.6667, 0.8333, 0.4069], ["N", 0.5, 0.0, 0.4069], ["N", 0.6667, 0.3333, 0.4069], ["N", 0.8333, 0.6667, 0.4069], ["N", 0.8333, 0.1667, 0.4069], ["Ga", 0.0, 0.5, 0.3663], ["Ga", 0.1667, 0.8333, 0.3663], ["Ga", 0.0, 0.0, 0.3663], ["Ga", 0.1667, 0.3333, 0.3663], ["Ga", 0.3333, 0.6667, 0.3663], ["Ga", 0.3333, 0.1667, 0.3663], ["Ga", 0.5, 0.5, 0.3663], ["Ga", 0.6667, 0.8333, 0.3663], ["Ga", 0.5, 0.0, 0.3663], ["Ga", 0.6667, 0.3333, 0.3663], ["Ga", 0.8333, 0.6667, 0.3663], ["Ga", 0.8333, 0.1667, 0.3663], ["N", 0.1667, 0.6667, 0.3531], ["N", 0.3333, 1.0, 0.3531], ["N", 0.1667, 0.1667, 0.3531], ["N", 0.3333, 0.5, 0.3531], ["N", 0.5, 0.8333, 0.3531], ["N", 0.5, 0.3333, 0.3531], ["N", 0.6667, 0.6667, 0.3531], ["N", 0.8333, 1.0, 0.3531], ["N", 0.6667, 0.1667, 0.3531], ["N", 0.8333, 0.5, 0.3531], ["N", 0.0, 0.8333, 0.3531], ["N", 1.0, 0.3333, 0.3531], ["H", 0.3333, 1.0, 0.3319], ["H", 0.1667, 0.1667, 0.3319], ["H", 0.3333, 0.5, 0.3319], ["H", 0.5, 0.8333, 0.3319], ["H", 0.6667, 0.6667, 0.3319], ["H", 0.6667, 0.1667, 0.3319], ["H", 0.8333, 0.5, 0.3319], ["H", 0.0, 0.8333, 0.3319], ["H", 1.0, 0.3333, 0.3319], ["Ga", 0.0019, 0.4985, 0.9968], ["Ga", 0.1686, 0.8383, 0.9978], ["Ga", 0.0017, 0.009, 0.9962], ["Ga", 0.177, 0.3369, 0.0], ["Ga", 0.3395, 0.6763, 0.0004], ["Ga", 0.3347, 0.167, 0.0005], ["Ga", 0.5057, 0.5025, 0.0104], ["Ga", 0.664, 0.8299, 0.9982], ["Ga", 0.506, 0.0063, 0.9994], ["Ga", 0.6716, 0.3451, 0.0005], ["Ga", 0.8421, 0.6756, 0.9988], ["Ga", 0.8326, 0.1668, 0.0084], ["N", 0.167, 0.6683, 0.0119], ["N", 0.3372, 0.0006, 0.0129], ["N", 0.169, 0.1689, 0.0134], ["N", 0.3387, 0.5071, 0.0138], ["N", 0.5061, 0.8401, 0.0135], ["N", 0.5005, 0.3327, 0.015], ["N", 0.673, 0.6707, 0.0139], ["N", 0.8303, 0.9968, 0.0129], ["N", 0.6693, 0.176, 0.014], ["N", 0.8412, 0.5076, 0.0129], ["N", 0.0053, 0.8439, 0.0122], ["N", 0.0051, 0.3335, 0.0129], ["Ga", 0.166, 0.6675, 0.0529], ["Ga", 0.333, 0.9987, 0.0534], ["Ga", 0.1662, 0.1659, 0.0535], ["Ga", 0.3314, 0.501, 0.0551], ["Ga", 0.5012, 0.8345, 0.0537], ["Ga", 0.4995, 0.3302, 0.0556], ["Ga", 0.6709, 0.6703, 0.055], ["Ga", 0.8337, 0.9972, 0.0542], ["Ga", 0.6646, 0.1673, 0.0549], ["Ga", 0.8353, 0.5018, 0.0533], ["Ga", 0.0019, 0.8355, 0.0528], ["Ga", 0.0025, 0.3361, 0.0544], ["N", 0.0, 0.5, 0.0671], ["N", 0.1667, 0.8333, 0.0671], ["N", 0.0, 0.0, 0.0671], ["N", 0.1667, 0.3333, 0.0671], ["N", 0.3333, 0.6667, 0.0671], ["N", 0.3333, 0.1667, 0.0671], ["N", 0.5, 0.5, 0.0671], ["N", 0.6667, 0.8333, 0.0671], ["N", 0.5, 0.0, 0.0671], ["N", 0.6667, 0.3333, 0.0671], ["N", 0.8333, 0.6667, 0.0671], ["N", 0.8333, 0.1667, 0.0671], ["Ga", 0.0, 0.5, 0.1077], ["Ga", 0.1667, 0.8333, 0.1077], ["Ga", 0.0, 0.0, 0.1077], ["Ga", 0.1667, 0.3333, 0.1077], ["Ga", 0.3333, 0.6667, 0.1077], ["Ga", 0.3333, 0.1667, 0.1077], ["Ga", 0.5, 0.5, 0.1077], ["Ga", 0.6667, 0.8333, 0.1077], ["Ga", 0.5, 0.0, 0.1077], ["Ga", 0.6667, 0.3333, 0.1077], ["Ga", 0.8333, 0.6667, 0.1077], ["Ga", 0.8333, 0.1667, 0.1077], ["N", 0.1667, 0.6667, 0.121], ["N", 0.3333, 1.0, 0.121], ["N", 0.1667, 0.1667, 0.121], ["N", 0.3333, 0.5, 0.121], ["N", 0.5, 0.8333, 0.121], ["N", 0.5, 0.3333, 0.121], ["N", 0.6667, 0.6667, 0.121], ["N", 0.8333, 1.0, 0.121], ["N", 0.6667, 0.1667, 0.121], ["N", 0.8333, 0.5, 0.121], ["N", 0.0, 0.8333, 0.121], ["N", 1.0, 0.3333, 0.121], ["Ga", 0.1667, 0.6667, 0.1615], ["Ga", 0.3333, 1.0, 0.1615], ["Ga", 0.1667, 0.1667, 0.1615], ["Ga", 0.3333, 0.5, 0.1615], ["Ga", 0.5, 0.8333, 0.1615], ["Ga", 0.5, 0.3333, 0.1615], ["Ga", 0.6667, 0.6667, 0.1615], ["Ga", 0.8333, 1.0, 0.1615], ["Ga", 0.6667, 0.1667, 0.1615], ["Ga", 0.8333, 0.5, 0.1615], ["Ga", 0.0, 0.8333, 0.1615], ["Ga", 1.0, 0.3333, 0.1615], ["N", 0.0, 0.5, 0.1748], ["N", 0.1667, 0.8333, 0.1748], ["N", 0.0, 0.0, 0.1748], ["N", 0.1667, 0.3333, 0.1748], ["N", 0.3333, 0.6667, 0.1748], ["N", 0.3333, 0.1667, 0.1748], ["N", 0.5, 0.5, 0.1748], ["N", 0.6667, 0.8333, 0.1748], ["N", 0.5, 0.0, 0.1748], ["N", 0.6667, 0.3333, 0.1748], ["N", 0.8333, 0.6667, 0.1748], ["N", 0.8333, 0.1667, 0.1748], ["Ga", 0.0, 0.5, 0.2154], ["Ga", 0.1667, 0.8333, 0.2154], ["Ga", 0.0, 0.0, 0.2154], ["Ga", 0.1667, 0.3333, 0.2154], ["Ga", 0.3333, 0.6667, 0.2154], ["Ga", 0.3333, 0.1667, 0.2154], ["Ga", 0.5, 0.5, 0.2154], ["Ga", 0.6667, 0.8333, 0.2154], ["Ga", 0.5, 0.0, 0.2154], ["Ga", 0.6667, 0.3333, 0.2154], ["Ga", 0.8333, 0.6667, 0.2154], ["Ga", 0.8333, 0.1667, 0.2154], ["N", 0.1667, 0.6667, 0.2287], ["N", 0.3333, 1.0, 0.2287], ["N", 0.1667, 0.1667, 0.2287], ["N", 0.3333, 0.5, 0.2287], ["N", 0.5, 0.8333, 0.2287], ["N", 0.5, 0.3333, 0.2287], ["N", 0.6667, 0.6667, 0.2287], ["N", 0.8333, 1.0, 0.2287], ["N", 0.6667, 0.1667, 0.2287], ["N", 0.8333, 0.5, 0.2287], ["N", 0.0, 0.8333, 0.2287], ["N", 1.0, 0.3333, 0.2287], ["H", 0.3333, 1.0, 0.2498], ["H", 0.1667, 0.1667, 0.2498], ["H", 0.3333, 0.5, 0.2498], ["H", 0.5, 0.8333, 0.2498], ["H", 0.6667, 0.6667, 0.2498], ["H", 0.6667, 0.1667, 0.2498], ["H", 0.8333, 0.5, 0.2498], ["H", 0.0, 0.8333, 0.2498], ["H", 1.0, 0.3333, 0.2498], ["N", 0.863, 0.215, 0.8528], ["N", 0.7114, 0.6149, 0.7225], ["Sm", 0.1837, 0.9251, 0.8169], ["O", 0.8431, 0.6926, 0.9611], ["O", 0.0714, 0.6662, 0.7227], ["Sm", 0.1779, 0.6603, 0.9394], ["O", 0.2012, 0.3594, 0.9622], ["Sm", 0.388, 0.9391, 0.6454], ["O", 0.9901, 0.9001, 0.8391], ["N", 0.5829, 0.3822, 0.7904], ["O", 0.8386, 0.5246, 0.8535], ["O", 0.0128, 0.2725, 0.7303], ["O", 0.6215, 0.0929, 0.7838], ["O", 0.1787, 0.8539, 0.6693], ["Sm", 0.7266, 0.2691, 0.6413], ["O", 0.3138, 0.1299, 0.8316], ["O", 0.8325, 0.177, 0.6176], ["O", 0.9117, 0.3776, 0.7941], ["N", 0.9779, 0.7433, 0.6168], ["Sr", 0.2739, 0.3923, 0.7425], ["Sm", 0.6244, 0.3934, 0.7044], ["O", 0.0675, 0.3151, 0.9022], ["Sm", 0.5309, 0.8752, 0.934], ["N", 0.3863, 0.9582, 0.7267], ["N", 0.9977, 0.4727, 0.958], ["Sm", 0.598, 0.7214, 0.7034], ["Sm", 0.7396, 0.3646, 0.8198], ["N", 0.6577, 0.7404, 0.7918], ["Sm", 0.9406, 0.062, 0.7065], ["Sm", 0.9666, 0.4315, 0.8769], ["N", 0.7381, 0.3294, 0.9077], ["Sm", 0.0328, 0.2985, 0.819], ["O", 0.4147, 0.2713, 0.726], ["O", 0.7652, 0.6378, 0.9028], ["N", 0.2898, 0.7314, 0.6209], ["Sm", 0.3705, 0.2968, 0.6456], ["O", 0.5467, 0.0345, 0.9622], ["Sm", 0.0691, 0.9542, 0.6441], ["O", 0.4765, 0.4803, 0.8508], ["O", 0.2692, 0.0556, 0.7768], ["Sr", 0.5245, 0.846, 0.7643], ["Sm", 0.277, 0.0692, 0.7034], ["Sm", 0.1446, 0.8469, 0.7548], ["O", 0.7616, 0.9233, 0.8423], ["O", 0.2039, 0.8597, 0.8598], ["Sm", 0.9444, 0.3964, 0.7015], ["Sm", 0.3917, 0.624, 0.6436], ["O", 0.6456, 0.7939, 0.9604], ["Sm", 0.2656, 0.4096, 0.8759], ["Sm", 0.5246, 0.1995, 0.9364], ["O", 0.7151, 0.952, 0.7235], ["N", 0.4843, 0.8303, 0.674], ["Sm", 0.9294, 0.7337, 0.7027], ["Sm", 0.485, 0.1739, 0.762], ["Sm", 0.7241, 0.6047, 0.7695], ["Sm", 0.8348, 0.5178, 0.937], ["O", 0.361, 0.6919, 0.9625], ["Sm", 0.6461, 0.0356, 0.8266], ["Sm", 0.2638, 0.6259, 0.8109], ["Sm", 0.0325, 0.2744, 0.64], ["Sm", 0.0013, 0.2622, 0.9434], ["Sm", 0.0759, 0.6347, 0.6435], ["O", 0.1707, 0.8422, 0.9587], ["Sm", 0.9728, 0.7504, 0.8742], ["N", 0.453, 0.7976, 0.8335], ["O", 0.5968, 0.7355, 0.6182], ["Sm", 0.6884, 0.1323, 0.887], ["O", 0.3452, 0.1674, 0.9628], ["O", 0.1449, 0.2334, 0.8489], ["O", 0.5629, 0.0537, 0.6196], ["N", 0.591, 0.1923, 0.85], ["Sr", 0.7307, 0.958, 0.642], ["O", 0.1541, 0.5344, 0.6751], ["Sm", 0.63, 0.4274, 0.8805], ["N", 0.7153, 0.2761, 0.7274], ["O", 0.968, 0.4421, 0.621], ["Sr", 0.4231, 0.5152, 0.9427], ["O", 0.749, 0.9828, 0.9106], ["O", 0.8549, 0.8529, 0.6724], ["O", 0.9071, 0.1153, 0.7916], ["O", 0.2912, 0.0961, 0.622], ["O", 0.6564, 0.3745, 0.9637], ["O", 0.3601, 0.6387, 0.9072], ["O", 0.0122, 0.9383, 0.9008], ["O", 0.5053, 0.5193, 0.6688], ["Sm", 0.1679, 0.026, 0.9376], ["Sr", 0.7264, 0.6159, 0.6407], ["Sm", 0.5926, 0.7094, 0.8356], ["Sm", 0.9507, 0.0604, 0.8683], ["N", 0.0614, 0.9518, 0.721], ["O", 0.9866, 0.0551, 0.6193], ["O", 0.6324, 0.379, 0.6197], ["O", 0.2261, 0.7755, 0.7904], ["N", 0.2604, 0.3869, 0.6222], ["Sm", 0.3251, 0.7627, 0.8733], ["Sm", 0.8774, 0.9109, 0.8012], ["Sm", 0.6048, 0.0637, 0.7033], ["O", 0.1788, 0.161, 0.6712], ["O", 0.52, 0.1766, 0.6728], ["O", 0.0453, 0.6337, 0.9028], ["N", 0.8589, 0.1991, 0.6749], ["N", 0.4188, 0.2753, 0.9026], ["N", 0.1699, 0.523, 0.8512], ["Sm", 0.3755, 0.096, 0.8716], ["O", 0.2569, 0.4239, 0.7943], ["Sm", 0.3845, 0.3313, 0.8148], ["O", 0.4071, 0.6507, 0.7287], ["Sm", 0.8339, 0.221, 0.762], ["Sm", 0.2875, 0.7344, 0.7048], ["Sm", 0.8246, 0.8441, 0.9323], ["N", 0.4559, 0.9772, 0.9015], ["N", 0.9947, 0.0388, 0.9576], ["O", 0.9489, 0.7774, 0.7805], ["O", 0.8364, 0.5007, 0.675]]}, "structure_after_r2scan": {"lattice_angstrom": [[9.567, 5.524, 0.0], [-9.567, 5.524, 0.0], [0.0, 0.0, 48.23]], "sites_fractional": [["Ga", 0.99, 0.4848, 0.5806], ["Ga", 0.1443, 0.819, 0.5835], ["Ga", 0.9938, 0.0084, 0.5802], ["Ga", 0.187, 0.343, 0.5822], ["Ga", 0.3227, 0.6802, 0.5824], ["Ga", 0.3184, 0.1456, 0.5823], ["Ga", 0.4893, 0.4959, 0.5789], ["Ga", 0.6515, 0.8114, 0.5808], ["Ga", 0.5114, 0.0069, 0.5811], ["Ga", 0.6565, 0.3423, 0.5809], ["Ga", 0.8586, 0.679, 0.5805], ["Ga", 0.8336, 0.1667, 0.5801], ["N", 0.1498, 0.6592, 0.5675], ["N", 0.3295, 0.9859, 0.5696], ["N", 0.1673, 0.1681, 0.5679], ["N", 0.337, 0.5175, 0.5671], ["N", 0.4987, 0.8343, 0.568], ["N", 0.4823, 0.3238, 0.5683], ["N", 0.6714, 0.6549, 0.5686], ["N", 0.8175, 0.9896, 0.5684], ["N", 0.6707, 0.18, 0.5678], ["N", 0.8304, 0.4993, 0.5678], ["N", 0.004, 0.8502, 0.5652], ["N", 0.0089, 0.3288, 0.568], ["Ga", 0.1647, 0.6662, 0.5278], ["Ga", 0.3321, 0.9971, 0.5288], ["Ga", 0.1671, 0.167, 0.5279], ["Ga", 0.3328, 0.5024, 0.5273], ["Ga", 0.4995, 0.8333, 0.5279], ["Ga", 0.4973, 0.3312, 0.5277], ["Ga", 0.6683, 0.6654, 0.5278], ["Ga", 0.8312, 0.9982, 0.528], ["Ga", 0.6673, 0.1686, 0.5277], ["Ga", 0.8332, 0.4999, 0.5277], ["Ga", 0.0014, 0.8358, 0.5265], ["Ga", 0.0022, 0.3332, 0.5279], ["N", 0.0, 0.5, 0.5146], ["N", 0.1667, 0.8333, 0.5146], ["N", 0.0, 0.0, 0.5146], ["N", 0.1667, 0.3333, 0.5146], ["N", 0.3333, 0.6667, 0.5146], ["N", 0.3333, 0.1667, 0.5146], ["N", 0.5, 0.5, 0.5146], ["N", 0.6667, 0.8333, 0.5146], ["N", 0.5, 0.0, 0.5146], ["N", 0.6667, 0.3333, 0.5146], ["N", 0.8333, 0.6667, 0.5146], ["N", 0.8333, 0.1667, 0.5146], ["Ga", 0.0, 0.5, 0.474], ["Ga", 0.1667, 0.8333, 0.474], ["Ga", 0.0, 0.0, 0.474], ["Ga", 0.1667, 0.3333, 0.474], ["Ga", 0.3333, 0.6667, 0.474], ["Ga", 0.3333, 0.1667, 0.474], ["Ga", 0.5, 0.5, 0.474], ["Ga", 0.6667, 0.8333, 0.474], ["Ga", 0.5, 0.0, 0.474], ["Ga", 0.6667, 0.3333, 0.474], ["Ga", 0.8333, 0.6667, 0.474], ["Ga", 0.8333, 0.1667, 0.474], ["N", 0.1667, 0.6667, 0.4608], ["N", 0.3333, 1.0, 0.4608], ["N", 0.1667, 0.1667, 0.4608], ["N", 0.3333, 0.5, 0.4608], ["N", 0.5, 0.8333, 0.4608], ["N", 0.5, 0.3333, 0.4608], ["N", 0.6667, 0.6667, 0.4608], ["N", 0.8333, 1.0, 0.4608], ["N", 0.6667, 0.1667, 0.4608], ["N", 0.8333, 0.5, 0.4608], ["N", 0.0, 0.8333, 0.4608], ["N", 1.0, 0.3333, 0.4608], ["Ga", 0.1667, 0.6667, 0.4202], ["Ga", 0.3333, 1.0, 0.4202], ["Ga", 0.1667, 0.1667, 0.4202], ["Ga", 0.3333, 0.5, 0.4202], ["Ga", 0.5, 0.8333, 0.4202], ["Ga", 0.5, 0.3333, 0.4202], ["Ga", 0.6667, 0.6667, 0.4202], ["Ga", 0.8333, 1.0, 0.4202], ["Ga", 0.6667, 0.1667, 0.4202], ["Ga", 0.8333, 0.5, 0.4202], ["Ga", 0.0, 0.8333, 0.4202], ["Ga", 1.0, 0.3333, 0.4202], ["N", 0.0, 0.5, 0.4069], ["N", 0.1667, 0.8333, 0.4069], ["N", 0.0, 0.0, 0.4069], ["N", 0.1667, 0.3333, 0.4069], ["N", 0.3333, 0.6667, 0.4069], ["N", 0.3333, 0.1667, 0.4069], ["N", 0.5, 0.5, 0.4069], ["N", 0.6667, 0.8333, 0.4069], ["N", 0.5, 0.0, 0.4069], ["N", 0.6667, 0.3333, 0.4069], ["N", 0.8333, 0.6667, 0.4069], ["N", 0.8333, 0.1667, 0.4069], ["Ga", 0.0, 0.5, 0.3663], ["Ga", 0.1667, 0.8333, 0.3663], ["Ga", 0.0, 0.0, 0.3663], ["Ga", 0.1667, 0.3333, 0.3663], ["Ga", 0.3333, 0.6667, 0.3663], ["Ga", 0.3333, 0.1667, 0.3663], ["Ga", 0.5, 0.5, 0.3663], ["Ga", 0.6667, 0.8333, 0.3663], ["Ga", 0.5, 0.0, 0.3663], ["Ga", 0.6667, 0.3333, 0.3663], ["Ga", 0.8333, 0.6667, 0.3663], ["Ga", 0.8333, 0.1667, 0.3663], ["N", 0.1667, 0.6667, 0.3531], ["N", 0.3333, 1.0, 0.3531], ["N", 0.1667, 0.1667, 0.3531], ["N", 0.3333, 0.5, 0.3531], ["N", 0.5, 0.8333, 0.3531], ["N", 0.5, 0.3333, 0.3531], ["N", 0.6667, 0.6667, 0.3531], ["N", 0.8333, 1.0, 0.3531], ["N", 0.6667, 0.1667, 0.3531], ["N", 0.8333, 0.5, 0.3531], ["N", 0.0, 0.8333, 0.3531], ["N", 1.0, 0.3333, 0.3531], ["H", 0.3333, 1.0, 0.3319], ["H", 0.1667, 0.1667, 0.3319], ["H", 0.3333, 0.5, 0.3319], ["H", 0.5, 0.8333, 0.3319], ["H", 0.6667, 0.6667, 0.3319], ["H", 0.6667, 0.1667, 0.3319], ["H", 0.8333, 0.5, 0.3319], ["H", 0.0, 0.8333, 0.3319], ["H", 1.0, 0.3333, 0.3319], ["Ga", 0.9986, 0.4926, 0.9977], ["Ga", 0.1685, 0.8345, 0.9982], ["Ga", 0.001, 0.0047, 0.9968], ["Ga", 0.1713, 0.3317, 0.9997], ["Ga", 0.3406, 0.6704, 0.0013], ["Ga", 0.3338, 0.167, 0.0014], ["Ga", 0.5052, 0.5013, 0.0106], ["Ga", 0.6653, 0.8301, 0.9997], ["Ga", 0.5038, 0.0005, 0.0002], ["Ga", 0.6696, 0.343, 0.0008], ["Ga", 0.8409, 0.6718, 0.9998], ["Ga", 0.832, 0.1658, 0.0089], ["N", 0.1673, 0.6648, 0.0121], ["N", 0.3364, 0.9993, 0.0132], ["N", 0.167, 0.1663, 0.014], ["N", 0.3356, 0.5, 0.0145], ["N", 0.5051, 0.8367, 0.0146], ["N", 0.5004, 0.3321, 0.0157], ["N", 0.6725, 0.6689, 0.0146], ["N", 0.8315, 0.9972, 0.0137], ["N", 0.6676, 0.1731, 0.014], ["N", 0.8393, 0.5039, 0.0137], ["N", 0.0055, 0.8402, 0.0128], ["N", 0.0039, 0.3309, 0.0142], ["Ga", 0.1658, 0.6672, 0.0527], ["Ga", 0.3328, 0.9988, 0.0534], ["Ga", 0.1658, 0.1658, 0.0535], ["Ga", 0.3309, 0.4998, 0.055], ["Ga", 0.5008, 0.8341, 0.0541], ["Ga", 0.4996, 0.3304, 0.0556], ["Ga", 0.6707, 0.6698, 0.055], ["Ga", 0.834, 0.9974, 0.0543], ["Ga", 0.6644, 0.1672, 0.0547], ["Ga", 0.8351, 0.5014, 0.0535], ["Ga", 0.0019, 0.8353, 0.0529], ["Ga", 0.0026, 0.3357, 0.0546], ["N", 0.0, 0.5, 0.0671], ["N", 0.1667, 0.8333, 0.0671], ["N", 0.0, 0.0, 0.0671], ["N", 0.1667, 0.3333, 0.0671], ["N", 0.3333, 0.6667, 0.0671], ["N", 0.3333, 0.1667, 0.0671], ["N", 0.5, 0.5, 0.0671], ["N", 0.6667, 0.8333, 0.0671], ["N", 0.5, 0.0, 0.0671], ["N", 0.6667, 0.3333, 0.0671], ["N", 0.8333, 0.6667, 0.0671], ["N", 0.8333, 0.1667, 0.0671], ["Ga", 0.0, 0.5, 0.1077], ["Ga", 0.1667, 0.8333, 0.1077], ["Ga", 0.0, 0.0, 0.1077], ["Ga", 0.1667, 0.3333, 0.1077], ["Ga", 0.3333, 0.6667, 0.1077], ["Ga", 0.3333, 0.1667, 0.1077], ["Ga", 0.5, 0.5, 0.1077], ["Ga", 0.6667, 0.8333, 0.1077], ["Ga", 0.5, 0.0, 0.1077], ["Ga", 0.6667, 0.3333, 0.1077], ["Ga", 0.8333, 0.6667, 0.1077], ["Ga", 0.8333, 0.1667, 0.1077], ["N", 0.1667, 0.6667, 0.121], ["N", 0.3333, 1.0, 0.121], ["N", 0.1667, 0.1667, 0.121], ["N", 0.3333, 0.5, 0.121], ["N", 0.5, 0.8333, 0.121], ["N", 0.5, 0.3333, 0.121], ["N", 0.6667, 0.6667, 0.121], ["N", 0.8333, 1.0, 0.121], ["N", 0.6667, 0.1667, 0.121], ["N", 0.8333, 0.5, 0.121], ["N", 0.0, 0.8333, 0.121], ["N", 1.0, 0.3333, 0.121], ["Ga", 0.1667, 0.6667, 0.1615], ["Ga", 0.3333, 1.0, 0.1615], ["Ga", 0.1667, 0.1667, 0.1615], ["Ga", 0.3333, 0.5, 0.1615], ["Ga", 0.5, 0.8333, 0.1615], ["Ga", 0.5, 0.3333, 0.1615], ["Ga", 0.6667, 0.6667, 0.1615], ["Ga", 0.8333, 1.0, 0.1615], ["Ga", 0.6667, 0.1667, 0.1615], ["Ga", 0.8333, 0.5, 0.1615], ["Ga", 0.0, 0.8333, 0.1615], ["Ga", 1.0, 0.3333, 0.1615], ["N", 0.0, 0.5, 0.1748], ["N", 0.1667, 0.8333, 0.1748], ["N", 0.0, 0.0, 0.1748], ["N", 0.1667, 0.3333, 0.1748], ["N", 0.3333, 0.6667, 0.1748], ["N", 0.3333, 0.1667, 0.1748], ["N", 0.5, 0.5, 0.1748], ["N", 0.6667, 0.8333, 0.1748], ["N", 0.5, 0.0, 0.1748], ["N", 0.6667, 0.3333, 0.1748], ["N", 0.8333, 0.6667, 0.1748], ["N", 0.8333, 0.1667, 0.1748], ["Ga", 0.0, 0.5, 0.2154], ["Ga", 0.1667, 0.8333, 0.2154], ["Ga", 0.0, 0.0, 0.2154], ["Ga", 0.1667, 0.3333, 0.2154], ["Ga", 0.3333, 0.6667, 0.2154], ["Ga", 0.3333, 0.1667, 0.2154], ["Ga", 0.5, 0.5, 0.2154], ["Ga", 0.6667, 0.8333, 0.2154], ["Ga", 0.5, 0.0, 0.2154], ["Ga", 0.6667, 0.3333, 0.2154], ["Ga", 0.8333, 0.6667, 0.2154], ["Ga", 0.8333, 0.1667, 0.2154], ["N", 0.1667, 0.6667, 0.2287], ["N", 0.3333, 1.0, 0.2287], ["N", 0.1667, 0.1667, 0.2287], ["N", 0.3333, 0.5, 0.2287], ["N", 0.5, 0.8333, 0.2287], ["N", 0.5, 0.3333, 0.2287], ["N", 0.6667, 0.6667, 0.2287], ["N", 0.8333, 1.0, 0.2287], ["N", 0.6667, 0.1667, 0.2287], ["N", 0.8333, 0.5, 0.2287], ["N", 0.0, 0.8333, 0.2287], ["N", 1.0, 0.3333, 0.2287], ["H", 0.3333, 1.0, 0.2498], ["H", 0.1667, 0.1667, 0.2498], ["H", 0.3333, 0.5, 0.2498], ["H", 0.5, 0.8333, 0.2498], ["H", 0.6667, 0.6667, 0.2498], ["H", 0.6667, 0.1667, 0.2498], ["H", 0.8333, 0.5, 0.2498], ["H", 0.0, 0.8333, 0.2498], ["H", 1.0, 0.3333, 0.2498], ["N", 0.8512, 0.2039, 0.8489], ["N", 0.724, 0.6062, 0.7225], ["Sm", 0.1713, 0.8859, 0.8151], ["O", 0.8449, 0.6825, 0.9627], ["O", 0.0713, 0.6383, 0.7203], ["Sm", 0.1785, 0.6402, 0.9413], ["O", 0.1836, 0.3453, 0.9622], ["Sm", 0.3941, 0.9329, 0.6441], ["O", 0.978, 0.8755, 0.8398], ["N", 0.5945, 0.361, 0.7898], ["O", 0.8371, 0.5065, 0.8538], ["O", 0.0289, 0.2689, 0.729], ["O", 0.6276, 0.0734, 0.7833], ["O", 0.1804, 0.8396, 0.6689], ["Sm", 0.741, 0.2701, 0.64], ["O", 0.3028, 0.0918, 0.8301], ["O", 0.8505, 0.1751, 0.6174], ["O", 0.936, 0.3749, 0.7926], ["N", 0.9804, 0.7375, 0.6147], ["Sr", 0.284, 0.3816, 0.7419], ["Sm", 0.6256, 0.3878, 0.7025], ["O", 0.0492, 0.2761, 0.9014], ["Sm", 0.5245, 0.8493, 0.9338], ["N", 0.389, 0.9443, 0.7249], ["N", 0.9878, 0.4536, 0.9598], ["Sm", 0.614, 0.7163, 0.7028], ["Sm", 0.7523, 0.3435, 0.8205], ["N", 0.6543, 0.7166, 0.7905], ["Sm", 0.9508, 0.058, 0.7062], ["Sm", 0.9722, 0.4114, 0.8763], ["N", 0.7262, 0.3049, 0.91], ["Sm", 0.0435, 0.2763, 0.8174], ["O", 0.4174, 0.2656, 0.7255], ["O", 0.761, 0.624, 0.9031], ["N", 0.2947, 0.7218, 0.6195], ["Sm", 0.3947, 0.2901, 0.6439], ["O", 0.5398, 0.0155, 0.9633], ["Sm", 0.0697, 0.9448, 0.6441], ["O", 0.4724, 0.4536, 0.8509], ["O", 0.2728, 0.0429, 0.7753], ["Sr", 0.5229, 0.8264, 0.7638], ["Sm", 0.2861, 0.063, 0.7017], ["Sm", 0.1532, 0.833, 0.7529], ["O", 0.7571, 0.9126, 0.8403], ["O", 0.1946, 0.8285, 0.8589], ["Sm", 0.9523, 0.3924, 0.7021], ["Sm", 0.3964, 0.6123, 0.6429], ["O", 0.6607, 0.8045, 0.9628], ["Sm", 0.2711, 0.3775, 0.8783], ["Sm", 0.5196, 0.1807, 0.9375], ["O", 0.7225, 0.9448, 0.7244], ["N", 0.4942, 0.8238, 0.6724], ["Sm", 0.9367, 0.7208, 0.7003], ["Sm", 0.4933, 0.1602, 0.7605], ["Sm", 0.7351, 0.5823, 0.7696], ["Sm", 0.8325, 0.5053, 0.9366], ["O", 0.368, 0.6709, 0.9644], ["Sm", 0.6228, 0.0077, 0.8269], ["Sm", 0.2662, 0.598, 0.809], ["Sm", 0.0551, 0.269, 0.6423], ["Sm", 0.9725, 0.2292, 0.9429], ["Sm", 0.0772, 0.6236, 0.6427], ["O", 0.178, 0.8376, 0.9598], ["Sm", 0.9661, 0.7284, 0.8742], ["N", 0.4511, 0.7718, 0.8341], ["O", 0.6053, 0.7316, 0.617], ["Sm", 0.6775, 0.1152, 0.8861], ["O", 0.3463, 0.1853, 0.9642], ["O", 0.1437, 0.2031, 0.8504], ["O", 0.5752, 0.0471, 0.6177], ["N", 0.5733, 0.1918, 0.8531], ["Sr", 0.7376, 0.9531, 0.6405], ["O", 0.1619, 0.5049, 0.6702], ["Sm", 0.6185, 0.4014, 0.8791], ["N", 0.7226, 0.2698, 0.7258], ["O", 0.955, 0.4373, 0.618], ["Sr", 0.408, 0.4602, 0.9436], ["O", 0.7523, 0.9717, 0.9101], ["O", 0.8483, 0.8375, 0.671], ["O", 0.9345, 0.1052, 0.7867], ["O", 0.2914, 0.0826, 0.6203], ["O", 0.6468, 0.3698, 0.9645], ["O", 0.3559, 0.6114, 0.9097], ["O", 0.0173, 0.9268, 0.9013], ["O", 0.5231, 0.5104, 0.6685], ["Sm", 0.1719, 0.0239, 0.9377], ["Sr", 0.7332, 0.6124, 0.6389], ["Sm", 0.5961, 0.6861, 0.8357], ["Sm", 0.9416, 0.0409, 0.8694], ["N", 0.0675, 0.9388, 0.7191], ["O", 0.9884, 0.0447, 0.6177], ["O", 0.6242, 0.3717, 0.6186], ["O", 0.2535, 0.7643, 0.7867], ["N", 0.2801, 0.3795, 0.6184], ["Sm", 0.3151, 0.729, 0.8737], ["Sm", 0.8778, 0.895, 0.7999], ["Sm", 0.6184, 0.0559, 0.7015], ["O", 0.1718, 0.1607, 0.6694], ["O", 0.5127, 0.1688, 0.6705], ["O", 0.0471, 0.6133, 0.9035], ["N", 0.8566, 0.1842, 0.6749], ["N", 0.3918, 0.2591, 0.9045], ["N", 0.1732, 0.5012, 0.8511], ["Sm", 0.3467, 0.068, 0.8732], ["O", 0.268, 0.4007, 0.793], ["Sm", 0.3902, 0.3004, 0.8135], ["O", 0.4137, 0.6377, 0.7283], ["Sm", 0.8438, 0.2092, 0.7609], ["Sm", 0.2973, 0.7228, 0.7036], ["Sm", 0.8229, 0.8272, 0.9321], ["N", 0.4466, 0.9599, 0.9023], ["N", 0.9929, 0.0288, 0.9585], ["O", 0.9626, 0.7584, 0.7828], ["O", 0.8425, 0.4913, 0.6717]]}, "definitions": "The barrier for holes is the channel's valence edge less the insulator's, and that for electrons is the insulator's conduction edge less the channel's. By our own rule, the glass's valence edge passes over one filled level for every 20 anions, which in oxides usually puts it 0.2 to 0.7 eV under the highest, and with nitrogen can put it further. Its conduction edge passes over up to as many empty levels that are spread over fewer than ten atoms.", "notes_on_the_results": {"caveats": ["Half or more of this design's stacks partly crystallised, so its mean barriers aren't those of a wholly amorphous insulator."]}, "run_times": ["r²SCAN and HSE06 on the channel's crystal in our DFT code (4 atoms): 11 s on 16 vCPUs (Intel Xeon).", "melt, quench and vibrations of the glass with PET-MAD, 6 runs (95 atoms): 736 to 1,253 s each on 4 vCPUs (AMD EPYC, Intel Xeon).", "r²SCAN relaxation of the glass in our DFT code, 6 runs (95 atoms): 220 to 1,102 s each on 16 vCPUs (Intel Xeon).", "levels of the glass in our DFT code, once with HSE06 and twice with dielectric-dependent PBE0, 6 runs (95 atoms): 333 to 635 s each on 16 vCPUs (Intel Xeon).", "melt and quench of the insulator on the channel with PET-MAD, 10 runs (282 atoms): 790 to 1,438 s each on 16 vCPUs (AMD EPYC, Intel Xeon).", "r²SCAN relaxation of the stack in our DFT code, 10 runs (372 atoms): 877 to 1,433 s each on 16 vCPUs (Intel Xeon)."]}